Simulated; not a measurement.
{"material": "amorphous Zr₆₅Si₁₉La₁₁Hf₅ oxide", "family": "amorphous high-κ oxides", "design": {"base": "Zr", "second": "La", "second_percent": 11, "third": "Hf", "third_percent": 5, "fourth": "Si", "fourth_percent": 19, "nitrogen": 0}, "nominal_atomic_percent": {"Hf": 1.7, "La": 3.74, "O": 66.04, "Si": 6.45, "Zr": 22.07}, "method": "One cell of this glass, which learned potentials quenched from the melt and DFT then relaxed. One cell's values scatter about the glass's. Springs kept the hot anions from pairing. So fast a quench leaves more disorder than a real glass has, and the composition may really crystallise or unmix. VASP then calculated the cells in r²SCAN+rVV10 at one k-point, without spin. A cell counts as relaxed if no force is over 0.15 eV/Å. A learned potential proposes how the ions follow a strain or a field, and directions in which it slides are pinned. That can leave one cell's modulus a fifth too high. The moduli are Voigt's averages, an upper bound. Neighbours are counted within 1.32 times the cation's usual distance to its three nearest anions, and their means are over the cations. The mean bond length averages each kind of bond's median. The formation energy is from the elements' crystals and molecules, whose runs had their own cutoff and k-meshes, with no correction. The electrons' responses are plain r²SCAN's. The spectrum is of independent electrons on a finer mesh, with the empty bands raised by HSE06's shift. Tauc's line is fitted where α is 30,000 to 200,000 per cm, and no gap is given where it ends well below the cells' lowest transitions. The index is at 633 nm, from ε∞ in a finite field, with that spectrum's dispersion.", "check_against_measurements": {"summary": "Against measurements on dense films and bulk glasses of oxides and oxynitrides, this method's mean error, and its root-mean-square error in a change, were: density 1% low and 5% (45 cases); Young's modulus 18% low and 21% (29 cases); index 1% high and 3% (34 cases); dielectric constant κ 3% low and 37% (76 cases); Tauc gap 13% low and 23% (31 cases, and 1 with no value). Over amorphous materials of all sorts, they were 1% high and 2% for 50 bond lengths, and 1% high and 13% for 53 coordination numbers. No formation energy or thermal conductivity was compared.", "properties": {"density": {"bar": "met", "least_change_taken_as_resolved": "12%"}, "Young's modulus": {"bar": "missed, with an error in a change of 21% (23% among films), against a bar of 11% and 64% for predicting no change", "least_change_taken_as_resolved": "26%"}, "refractive index": {"bar": "missed, with an error in a change of 4.1% among films, against a bar of 3.5% and 19% for predicting no change", "least_change_taken_as_resolved": "7%"}, "dielectric constant κ": {"bar": "missed, with an error in a change of 37% (45% among films), against a bar of 15% and 90% for predicting no change", "least_change_taken_as_resolved": "57%"}, "Tauc gap": {"bar": "missed, with an error in a change of 23%, against a bar of 9% and 39% for predicting no change", "least_change_taken_as_resolved": "26%"}, "mean bond length": {"bar": "missed, with an error in a change of 2.7% among films, against a bar of 2% and 22% for predicting no change", "least_change_taken_as_resolved": "4%"}, "mean coordination number": {"bar": "missed, with an error in a change of 13% (15% among films), against a bar of 10% and 69% for predicting no change", "least_change_taken_as_resolved": "17%"}}}, "known_limit": "In the comparison with measurements, five of nine films with much La or Zr had a calculated κ of 1.6 to 1.8 times the measured one, though two of LaLuO₃ had a third too little. So a rise in κ that comes from adding either may not be real.", "atoms_in_the_cell": {"Hf": 2, "La": 4, "O": 66, "Si": 6, "Zr": 22}, "density_g_per_cm3": 5.296, "youngs_modulus_gpa": 111.331, "mean_coordination": 6.235, "mean_bond_length_angstrom": 2.133, "formation_energy_ev_per_atom": -3.569, "static_dielectric_constant": 21.076, "refractive_index": 2.049, "tauc_gap_ev": 5.389, "bulk_modulus_gpa": 108.061, "shear_modulus_gpa": 41.908, "electronic_dielectric_constant": 4.074, "hse06_gap_between_levels_at_gamma_ev": 5.391, "failures": [], "structure_from_the_learned_potential": {"cubic_cell_side_angstrom": 10.923, "positions_angstrom": {"Hf": [[3.375, 6.014, 4.031], [3.127, 8.84, 1.639]], "La": [[1.1, 2.371, 8.387], [6.373, 0.578, 0.727], [4.155, 4.163, 10.208], [9.418, 0.036, 6.333]], "O": [[3.247, 4.733, 5.692], [2.192, 5.414, 9.35], [3.409, 2.918, 8.294], [5.764, 7.821, 8.282], [6.383, 4.217, 6.623], [9.737, 10.496, 2.201], [10.527, 1.609, 10.72], [2.181, 7.699, 8.15], [10.565, 6.972, 9.263], [0.768, 5.597, 0.679], [10.416, 1.189, 4.356], [3.341, 9.976, 7.184], [2.026, 2.892, 0.119], [6.083, 4.026, 0.89], [4.396, 7.254, 5.646], [1.593, 6.681, 5.58], [1.899, 10.405, 1.156], [4.344, 1.867, 2.13], [4.736, 5.182, 2.967], [1.057, 8.064, 1.364], [7.25, 1.975, 2.384], [1.463, 2.837, 4.645], [7.629, 6.735, 1.768], [9.632, 8.161, 0.523], [8.051, 0.263, 4.246], [7.052, 6.654, 6.223], [7.885, 9.48, 7.865], [6.365, 7.575, 3.952], [1.327, 9.316, 5.553], [5.78, 1.814, 7.573], [9.396, 9.058, 4.449], [4.389, 10.18, 0.616], [7.38, 4.096, 3.875], [9.41, 10.418, 10.061], [8.16, 2.38, 5.928], [3.311, 7.761, 10.884], [0.779, 9.161, 9.813], [9.81, 3.949, 4.725], [3.089, 7.968, 3.457], [3.736, 10.535, 4.021], [5.982, 9.186, 6.104], [9.338, 1.568, 8.26], [1.81, 1.394, 2.697], [4.592, 1.646, 10.318], [5.69, 6.305, 10.308], [5.473, 10.208, 8.782], [4.486, 5.259, 7.989], [5.291, 8.052, 1.606], [9.267, 4.876, 0.929], [7.764, 1.666, 10.091], [10.472, 6.587, 3.682], [2.366, 0.469, 9.323], [10.385, 8.82, 7.287], [8.13, 6.477, 9.306], [7.453, 9.345, 2.465], [3.438, 1.523, 6.242], [0.569, 0.47, 7.25], [7.179, 8.907, 10.505], [1.808, 5.138, 3.307], [10.515, 3.914, 9.511], [10.53, 2.854, 2.451], [8.528, 4.481, 7.597], [9.861, 6.154, 6.202], [4.876, 2.795, 4.566], [6.704, 4.111, 9.33], [0.903, 4.599, 7.12]], "Si": [[8.684, 10.017, 3.327], [5.99, 7.639, 5.494], [0.569, 2.042, 3.509], [9.266, 1.099, 9.838], [6.299, 9.269, 7.737], [6.683, 7.897, 2.396]], "Zr": [[6.468, 5.804, 8.158], [3.326, 1.566, 4.176], [10.911, 9.835, 0.694], [2.62, 5.909, 7.404], [10.235, 6.611, 1.715], [0.672, 4.851, 4.909], [4.075, 0.78, 8.248], [7.5, 2.679, 8.004], [5.324, 8.354, 10.35], [1.479, 7.137, 10.221], [0.093, 3.633, 0.545], [7.37, 5.335, 0.208], [10.751, 7.88, 5.434], [10.202, 5.387, 8.197], [3.258, 9.142, 5.307], [8.603, 2.265, 3.887], [1.385, 9.709, 7.93], [3.004, 1.144, 0.629], [8.19, 4.812, 5.58], [8.964, 8.429, 9.44], [5.747, 3.444, 2.806], [4.525, 3.359, 6.565]]}}, "structure_relaxed_by_dft": {"cubic_cell_side_angstrom": 10.912, "positions_angstrom": {"Hf": [[3.368, 5.988, 4.021], [3.12, 8.843, 1.66]], "La": [[1.086, 2.37, 8.37], [6.379, 0.573, 0.717], [4.164, 4.148, 10.2], [9.406, 0.026, 6.333]], "O": [[3.221, 4.718, 5.675], [2.196, 5.414, 9.35], [3.39, 2.904, 8.263], [5.744, 7.816, 8.266], [6.391, 4.217, 6.605], [9.703, 10.507, 2.197], [10.536, 1.598, 10.733], [2.183, 7.702, 8.145], [10.563, 6.965, 9.265], [0.769, 5.613, 0.684], [10.411, 1.164, 4.346], [3.341, 9.968, 7.164], [2.036, 2.903, 0.111], [6.087, 4.025, 0.881], [4.388, 7.235, 5.643], [1.595, 6.662, 5.575], [1.897, 10.4, 1.152], [4.35, 1.871, 2.121], [4.732, 5.175, 2.945], [1.053, 8.075, 1.38], [7.25, 1.962, 2.381], [1.462, 2.81, 4.649], [7.625, 6.738, 1.757], [9.624, 8.165, 0.523], [8.026, 0.266, 4.258], [7.047, 6.66, 6.222], [7.88, 9.468, 7.854], [6.355, 7.558, 3.941], [1.316, 9.294, 5.552], [5.772, 1.832, 7.577], [9.378, 9.05, 4.445], [4.378, 10.177, 0.61], [7.378, 4.082, 3.882], [9.379, 10.417, 10.074], [8.158, 2.347, 5.94], [3.301, 7.771, 10.888], [0.747, 9.163, 9.807], [9.808, 3.927, 4.756], [3.074, 7.939, 3.461], [3.693, 10.508, 3.977], [5.969, 9.183, 6.09], [9.353, 1.566, 8.26], [1.813, 1.408, 2.673], [4.59, 1.651, 10.296], [5.683, 6.296, 10.284], [5.468, 10.213, 8.763], [4.485, 5.241, 7.958], [5.269, 8.047, 1.602], [9.268, 4.886, 0.937], [7.773, 1.694, 10.088], [10.452, 6.572, 3.702], [2.363, 0.458, 9.316], [10.374, 8.815, 7.301], [8.144, 6.467, 9.284], [7.423, 9.349, 2.468], [3.453, 1.505, 6.215], [0.577, 0.47, 7.23], [7.161, 8.893, 10.492], [1.798, 5.107, 3.295], [10.505, 3.908, 9.518], [10.51, 2.857, 2.461], [8.525, 4.472, 7.591], [9.852, 6.152, 6.224], [4.877, 2.802, 4.559], [6.702, 4.115, 9.316], [0.904, 4.585, 7.127]], "Si": [[8.66, 10.012, 3.331], [5.98, 7.634, 5.483], [0.566, 2.027, 3.5], [9.27, 1.109, 9.841], [6.291, 9.263, 7.725], [6.667, 7.89, 2.384]], "Zr": [[6.46, 5.803, 8.145], [3.333, 1.562, 4.155], [10.899, 9.851, 0.702], [2.619, 5.904, 7.404], [10.222, 6.621, 1.729], [0.689, 4.815, 4.925], [4.068, 0.784, 8.221], [7.51, 2.678, 7.993], [5.305, 8.349, 10.334], [1.484, 7.139, 10.22], [0.113, 3.642, 0.554], [7.38, 5.331, 0.19], [10.734, 7.855, 5.428], [10.188, 5.386, 8.203], [3.244, 9.119, 5.293], [8.6, 2.259, 3.893], [1.385, 9.701, 7.929], [3.007, 1.134, 0.61], [8.188, 4.823, 5.576], [8.986, 8.434, 9.427], [5.753, 3.435, 2.792], [4.533, 3.358, 6.548]]}}, "run_times": ["melt and quench on the learned potential PET-MAD-S 1.6 (with VASP's single points, to correct its pressure), 6 runs (98 to 100 atoms): 6,020 to 6,456 s each on 4 vCPUs (AMD EPYC).", "r²SCAN+rVV10 relaxation in VASP, 6 runs (98 to 100 atoms): 497 to 1,499 s each on 16 vCPUs (AMD EPYC, Intel Xeon).", "r²SCAN response to a field in VASP, 4 runs (100 atoms): 2,902 to 3,713 s each on 16 vCPUs (AMD EPYC).", "r²SCAN+rVV10 force constants in VASP, 4 runs (100 atoms): 697 to 1,262 s each on 16 vCPUs (AMD EPYC, Intel Xeon).", "r²SCAN+rVV10 elastic constants in VASP, 6 runs (98 to 100 atoms): 1,297 to 2,314 s each on 16 vCPUs (AMD EPYC).", "HSE06 levels in VASP, 4 runs (100 atoms): 251 to 377 s each on 16 vCPUs (AMD EPYC, Intel Xeon).", "r²SCAN optical spectrum in VASP, 4 runs (100 atoms): 913 to 1,316 s each on 16 vCPUs (AMD EPYC)."]}